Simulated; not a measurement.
{"formula": "Tl2AcBiS4", "space_group": "P2/m", "property": "effective masses", "method": {"name": "r²SCAN+rVV10 without spin–orbit coupling or phonons, as the bare bands' conductivity masses, averaged over each edge's carriers at 300 K", "program": "The DFT code and BoltzTraP2 26.3.1", "known_error": "Without spin–orbit coupling, masses in compounds of Tl, Pb, Bi, Po or At can be far off, and in our tests on two lead chalcogenides were about four times the measured ones or more."}, "notes": ["A carrier's mass is the harmonic mean over directions.", "The distance to the next band is the least at one k-point, among the states within 0.1 eV of the edge.", "Spin–orbit coupling on its heavy atoms can change the masses markedly.", "Coordinates of k are in the reciprocal axes of the conventional cell.", "The remaining notes are on the crystal's structure and ground state.", "The ground state's two gaps alone don't show whether spin–orbit coupling has inverted the bands.", "Without spin–orbit coupling, the gap in r²SCAN+rVV10 of a compound of Pb, Bi or Po can be far wider than the real one, as it is in PbTe and Bi₂Te₃.", "With spin–orbit coupling a gap in r²SCAN+rVV10 is usually too narrow, unless the bands are inverted, so it needn't be nearer the real one than the gap without."], "values": {"electron_mass_mₑ": 0.25, "electron_masses_by_direction_mₑ": {"along b": 0.15, "along [101]": 0.22, "at 3° from [10−1]": 0.96}, "electron_density_of_states_mass_mₑ": 0.3, "effective_density_of_conduction_states_at_300_K_per_cm3": 4.2e+18, "conduction_bottom_at": "Γ", "distance_to_the_next_conduction_band_eV": 0.47, "hole_mass_mₑ": 0.49, "hole_masses_by_direction_mₑ": {"normal to the ab plane": 0.36, "along b": 0.58, "along a": 0.61}, "hole_density_of_states_mass_mₑ": 0.48, "effective_density_of_valence_states_at_300_K_per_cm3": 8.3e+18, "valence_top_at": "zone-boundary point k = (0, 0, 0.5)", "distance_to_the_next_valence_band_eV": 0.98}, "structure": {"cell": {"a": 7.352, "b": 4.259, "c": 7.765, "beta": 108.54}, "sites": [["Tl", "1a", 0, 0, 0], ["Tl", "1e", 0.5, 0.5, 0], ["Bi", "1f", 0, 0.5, 0.5], ["Ac", "1g", 0.5, 0, 0.5], ["S", "2m", 0.2278, 0, 0.7119], ["S", "2n", 0.2504, 0.5, 0.285]], "relaxed_in": "r²SCAN+rVV10", "starting_structure": "a calculated one from the Alexandria database"}, "ground_state": {"method": "r²SCAN+rVV10", "program": "dft", "energy_above_hull_meV_per_atom": 41, "magnetic_order": "none"}, "run_times": {"this_property": ["r²SCAN+rVV10 single point with band energies, 5 runs (8 atoms, 48 k-points): from 11 s (bands at 72 k-points) to 28 s (bands at 289 k-points) on 16 vCPUs, summing to 79 s.", "BoltzTraP2, band interpolation and Boltzmann transport (8 atoms, 2 bands, 579 irreducible k-points): 5 s on 4 vCPUs (AMD EPYC).", "Together these used 21 vCPU-minutes."]}}